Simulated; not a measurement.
{"formula": "NiPt2", "space_group": "Pnma", "property": "electric field gradients and quadrupole couplings", "method": {"name": "r²SCAN", "program": "our DFT code", "known_error": "These runs use our DFT code's usual PAW data, as the ground state did."}, "notes": ["The gradients are for atoms at rest. Vzz is the tensor's principal value of largest size. A coupling is the size of eQVzz/h, for the isotope's tabulated quadrupole moment Q (Stone, IAEA, INDC(NDS)-0833, 2021). A site's number counts its element's sites in the structure's order.", "Spin–orbit coupling is left out, which can move the gradients at and beside Pt. In our tests it moved some heavy elements' by next to nothing, and Bi's in Bi₂Se₃ by over half.", "The gradients are those of the magnetic state, whose order, uneven filling of the orbitals or slight distortion can give a site a gradient or an asymmetry that the structure's symmetry forbids. Where it makes a site's atoms differ, the largest is given. An NQR line leaves out the hyperfine field of that order, which would split it.", "The remaining notes are on the crystal's structure and ground state.", "r²SCAN can give a metal moments that are too large, or that the real one lacks, and can choose the wrong order."], "caution": "Some of these results are doubtful; see the notes after them.", "values": {"sites": {"Ni": {"Vzz_1e21_V_per_m2": 3.61, "asymmetry": 0.14, "isotope": "61Ni", "quadrupole_coupling_size_MHz": 14.1, "highest_NQR_line_MHz": 7.1}, "Pt1": {"Vzz_1e21_V_per_m2": -4.18, "asymmetry": 0.5, "Vzz_axis": "at 51° to its shortest bond (to Ni)"}, "Pt2": {"Vzz_1e21_V_per_m2": -2.66, "asymmetry": 0.96, "Vzz_axis": "along b"}}}, "structure": {"cell": {"a": 5.41, "b": 3.86, "c": 8.048}, "sites": [["Ni", "4c", 0.1316, 0.25, 0.0867], ["Pt", "4c", 0.1084, 0.25, 0.7624], ["Pt", "4c", 0.1338, 0.25, 0.4187]], "relaxed_in": "r²SCAN", "starting_structure": "a calculated one from the Alexandria database"}, "ground_state": {"method": "r²SCAN", "program": "our DFT code", "energy_above_hull_meV_per_atom": 23, "magnetic_order": "ferromagnetic"}, "notes_on_the_results": {"notes": ["At Pt1, a coarser mesh of k-points changes the gradient by 8%.", "At Pt2, a coarser mesh of k-points changes the gradient by 5%.", "By Löwdin's projections in our DFT code, Pt1's d orbitals hold 9.00 electrons, and dxy + dx²−y² − (dxz + dyz)/2 − dz² is +0.08, with z along the axis of Vzz; Pt2's d orbitals hold 9.01 electrons, and dxy + dx²−y² − (dxz + dyz)/2 − dz² is +0.07, with z along the axis of Vzz. These counts move charge from anions to cations, so they compare only between sites with like neighbours, and to about 0.03 electron. A positive imbalance makes Vzz more positive, but uneven p orbitals, which aren't counted, often outweigh it.", "The gradient at Pt1 and Pt2 is what is left of large parts that cancel.", "The gradient at Ni is less sure than the known error says. In our repeats of gradients over 0.3 × 10²¹ V/m² that passed our other checks, our DFT code's and VASP's sizes differed by over a quarter at 17 of 48 sites of Ni, against 4% of the sites of most other elements.", "At Ni, a coarser mesh of k-points may change the gradient by up to a quarter, or by 0.04 × 10²¹ V/m² where it is small.", "We haven't compared a gradient at Pt1 and Pt2 with measurement, so the known error doesn't cover it.", "Where the asymmetry is near 1, Vzz's sign and axis say little.", "The remaining notes are on the crystal's structure and ground state.", "The crystal lies 23 meV per atom above another structure of this formula, one from Alexandria in space group I4/mmm."]}, "run_times": {"this_property": ["Our DFT code, r²SCAN single point with electric field gradients (12 atoms, 1,056 k-points, spin-polarised): 71 s on 16 vCPUs (Intel Xeon).", "Our DFT code, r²SCAN single point with electric field gradients on a coarser k-mesh as a check (12 atoms, 528 k-points, spin-polarised): 79 s on 16 vCPUs (Intel Xeon).", "Our DFT code, r²SCAN single point (12 atoms, 528 k-points, spin-polarised): 7.2 min on 16 vCPUs (AMD EPYC).", "Together these used 2.6 vCPU-hours."]}}